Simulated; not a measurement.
{"formula": "SrBi2Ta2O9", "space_group": "I4/mmm", "property": "Raman spectrum", "method": {"name": "harmonic modes at Γ, from force constants, Born charges and Raman tensors by perturbation theory in r²SCAN, with Placzek's formula for a powder's areas at 532 nm and 300 K, off resonance", "program": "The DFT code, with our own scripts for the modes, their symmetries and their areas", "known_error": "In our tests on 40 insulators, half of 110 measured Raman lines were met within 1.4%, and nine in ten within 7%; none of those crystals had an imaginary mode at Γ."}, "notes": ["Strongest means of largest area. Widths aren't calculated, and a narrow line may stand taller.", "Only a few kinds of bond are examined in naming a mode's motion, so it may also stretch others.", "Wavevectors q are in the reciprocal axes of the conventional cell.", "The vibrations are calculated without spin–orbit coupling, which can shift them with such heavy atoms.", "The remaining notes are on the crystal's structure and ground state.", "A real form can lie above another if it is made at high pressure or temperature. DFT can also misrank two forms, as r²SCAN puts rutile above anatase, and hcp Co above bcc.", "With spin–orbit coupling a gap in r²SCAN is usually too narrow, so it needn't be nearer the real one than the gap without."], "caution": "Some of these results are doubtful; see the notes after them.", "structure": {"cell": {"a": 3.905, "c": 24.673}, "sites": [["Sr", "2a", 0, 0, 0], ["Bi", "4e", 0, 0, 0.2005], ["Ta", "4e", 0, 0, 0.4138], ["O", "2b", 0, 0, 0.5], ["O", "4d", 0, 0.5, 0.25], ["O", "4e", 0, 0, 0.3377], ["O", "8g", 0, 0.5, 0.0774]], "relaxed_in": "r²SCAN", "starting_structure": "a calculated one from the Materials Project"}, "values": {"lines_allowed_by_symmetry": 12, "strongest_line_cm-1": null, "strongest_line_percent_of_area": null, "strongest_line_efficiency_1e-9_per_cm_per_sr": null, "total_efficiency_1e-9_per_cm_per_sr": null, "lines": [{"frequency_cm-1": 23, "symmetry": "Eg", "area_percent_of_strongest": null, "kinetic_energy_and_motion": "Bi 89%"}, {"frequency_cm-1": 78, "symmetry": "Eg", "area_percent_of_strongest": null, "kinetic_energy_and_motion": "Ta 89%"}, {"frequency_cm-1": 127, "symmetry": "A1g", "area_percent_of_strongest": null, "kinetic_energy_and_motion": "Ta 73%, O 16%"}, {"frequency_cm-1": 164, "symmetry": "A1g", "area_percent_of_strongest": null, "kinetic_energy_and_motion": "Bi 89%"}, {"frequency_cm-1": 183, "symmetry": "Eg", "area_percent_of_strongest": null, "kinetic_energy_and_motion": "O 90%"}, {"frequency_cm-1": 201, "symmetry": "Eg", "area_percent_of_strongest": null, "kinetic_energy_and_motion": "O 94%"}, {"frequency_cm-1": 279, "symmetry": "B1g", "area_percent_of_strongest": null, "kinetic_energy_and_motion": "O 100%"}, {"frequency_cm-1": 421, "symmetry": "B1g", "area_percent_of_strongest": null, "kinetic_energy_and_motion": "O 100%"}, {"frequency_cm-1": 427, "symmetry": "A1g", "area_percent_of_strongest": null, "kinetic_energy_and_motion": "O 89%"}, {"frequency_cm-1": 459, "symmetry": "Eg", "area_percent_of_strongest": null, "kinetic_energy_and_motion": "O 100%"}, {"frequency_cm-1": 623, "symmetry": "Eg", "area_percent_of_strongest": null, "kinetic_energy_and_motion": "O 99%; stretches Ta–O"}, {"frequency_cm-1": 779, "symmetry": "A1g", "area_percent_of_strongest": null, "kinetic_energy_and_motion": "O 93%; stretches Ta–O"}], "optical_modes_by_where_symmetry_allows_them": {"Raman": "4A1g + 2B1g + 6Eg", "infrared": "6A2u + 7Eu", "neither Raman nor infrared": "B2u"}, "mean_electronic_permittivity": 5.46}, "measured": ["Measured on SrBi2Ta2O9 (Cmc21): electronic permittivity 5.3."], "ground_state": {"method": "r²SCAN", "program": "dft", "energy_above_hull_meV_per_atom": 21, "magnetic_order": "none"}, "notes_on_the_results": {"notes": ["Its lines under 50 cm⁻¹ aren't counted among the strongest, in the shares or in the efficiencies. They lie close to the laser's own line, and their areas go nearly as the inverse square of an unsure frequency. As calculated, and in percent of the strongest line above 50 cm⁻¹, the area is 1736 at 23 cm⁻¹.", "By the unsettled areas, the line of largest area above 50 cm⁻¹, at 201 cm⁻¹ and of symmetry Eg, has an efficiency of 735 × 10⁻⁹ per cm and steradian, and 51% of the area of all the lines above 50 cm⁻¹. Together, they have 1453 × 10⁻⁹ per cm and steradian.", "No strongest line or area counts as a value, since the structure is unstable as calculated.", "An imaginary frequency means that in r²SCAN the crystal would distort along that vibration. Moving the atoms along the vibration at 61i cm⁻¹ would lower the space group to Imm2 or Fmm2, or further, depending on how its components are combined.", "An imaginary mode, Eu at 61i cm⁻¹, isn't Raman-active, and so isn't among the lines.", "Its harmonic spectrum, by frozen waves, has a mode of 109i cm⁻¹ at q = (1/2, 1/2, 0), so the crystal may distort at 0 K, and all of this is for the undistorted structure.", "The remaining notes are on the crystal's structure and ground state.", "The crystal lies 21 meV per atom above another structure of this formula, a measured one (COD 1525918) in space group Cmc2_1.", "Without spin–orbit coupling, a wide gap in r²SCAN of an oxide of Bi is typically within about 10% of the measured edge of absorption."]}, "run_times": {"this_property": ["r²SCAN DFPT Γ-point phonons, permittivity and Born charges with their ground state (14 atoms, 49 k-points, further k-points of its own for the field's response): 21 s on 16 vCPUs (AMD EPYC).", "r²SCAN DFPT Raman tensors and χ⁽²⁾ with their ground state (14 atoms, 4×4×4 k-mesh, 6×6×6 k-mesh for the density and further k-points of its own for the field's response): 58 s on 16 vCPUs (AMD EPYC).", "Together these used 21 vCPU-minutes."]}}